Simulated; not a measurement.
{"formula": "HfPd4Zn2Sn", "space_group": "P4/mmm", "property": "relaxed structure and formation energy", "method": {"name": "r²SCAN", "program": "dft", "known_error": "On alloys and other crystals with few anions or none in our tests, it missed measured formation enthalpies by 0.05 eV per atom and volumes by 1.5% on average. Its competing phases and elements may have used any of our builds. Put on one zero, their energies agreed within 0.13 meV per atom in nine of ten, but about one magnetic run in fifty ended in another state."}, "notes": ["The values with spin–orbit coupling rest on a further run, with no atom moved. All the others leave it out.", "The hull is built from a list of measured and predicted phases of these elements, in the same method. Most of those were relaxed by a learned potential and then loosely by DFT, which in a few left the potential's cell as it was.", "In our tests the cohesive energies of 22 transition metals missed by 0.4 eV per atom on average, and a compound carries its elements' errors in proportion.", "The states at the Fermi level are averaged over about 0.1 eV.", "A label such as Zn1 counts that element's sites, in the structure's order.", "Our list of phases has no other structure of this formula, so none was compared.", "r²SCAN puts grey tin, the reference for Sn, about 0.1 eV per atom too far below white tin, the metal (against the real difference in Mehl et al., arXiv:2010.07168). So a metal's formation energy can be about 0.1 eV too high for each Sn atom, as our fit to measured intermetallics also finds, with a wide scatter. That changes its energy above the hull only where elemental Sn is a competing phase."], "structure": {"cell": {"a": 4.547, "c": 6.193}, "sites": [["Hf", "1a", 0, 0, 0], ["Pd", "4i", 0, 0.5, 0.2525], ["Zn", "1b", 0, 0, 0.5], ["Zn", "1c", 0.5, 0.5, 0], ["Sn", "1d", 0.5, 0.5, 0.5]], "relaxed_in": "r²SCAN", "before_relaxation": {"source": "a calculated one from the Open Quantum Materials Database", "space_group": "P4/mmm", "cell": {"a": 4.485, "c": 6.558}, "sites": [["Hf", "1a", 0, 0, 0], ["Pd", "4i", 0, 0.5, 0.2474], ["Zn", "1b", 0, 0, 0.5], ["Zn", "1c", 0.5, 0.5, 0], ["Sn", "1d", 0.5, 0.5, 0.5]]}}, "values": {"formation_energy_eV_per_atom": -0.558, "energy_above_hull_meV_per_atom": 122, "cohesive_energy_eV_per_atom": 4.18, "band_gap_eV": 0.0, "states_at_fermi_level_per_eV_per_atom": 0.46, "unenhanced_sommerfeld_coefficient_mJ_per_K2_per_mol_of_atoms": 1.08, "density_g_per_cm3": 11.07, "volume_Å3_per_atom": 16.0, "magnetic_order": "none", "formation_energy_with_spin_orbit_eV_per_atom": -0.556, "band_gap_with_spin_orbit_eV": 0.0, "states_at_fermi_level_with_spin_orbit_per_eV_per_atom": 0.45, "dimensions_of_bonding": 3, "is_polar": false, "nearest_neighbours_Å": {"Pd–Sn": 2.74, "Pd–Zn": 2.74, "Hf–Pd": 2.76}, "neighbours": {"Hf": "8 Pd at 2.76 Å and 6 Zn (2 at 3.10 and 4 at 3.22 Å)", "Pd": "4 Zn (2 at 2.74 and 2 at 2.76 Å), 2 Sn at 2.74 Å, 2 Hf at 2.76 Å and 6 Pd (1 at 3.07, 1 at 3.13 and 4 at 3.22 Å)", "Zn1": "8 Pd at 2.74 Å, 2 Hf at 3.10 Å and 4 Sn at 3.22 Å", "Zn2": "8 Pd at 2.76 Å, 2 Sn at 3.10 Å and 4 Hf at 3.22 Å", "Sn": "8 Pd at 2.74 Å and 6 Zn (2 at 3.10 and 4 at 3.22 Å)"}, "lowest_mixture_of_other_formulas": [{"formula": "PdZn", "space_group": "P4/mmm", "share_of_atoms": 0.5, "formation_energy_eV_per_atom": -0.596, "structure_is_from": "the Materials Project"}, {"formula": "HfPdSn", "space_group": "F-43m", "share_of_atoms": 0.25, "formation_energy_eV_per_atom": -0.774, "structure_is_from": "the Materials Project"}, {"formula": "HfPd3", "space_group": "P6_3/mmc", "share_of_atoms": 0.167, "formation_energy_eV_per_atom": -0.881, "structure_is_from": "the Materials Project"}, {"formula": "PdSn", "space_group": "Pnma", "share_of_atoms": 0.083, "formation_energy_eV_per_atom": -0.503, "structure_is_from": "the Materials Project"}], "energy_above_that_mixture_meV_per_atom": 122}, "notes_on_the_results": {"notes": ["DFT reaches this structure both by itself and after a learned potential has taken the relaxation's first steps. No distortion of lower symmetry was looked for, except any that an order of spins or orbitals brings, so the crystal may be unstable against one.", "The formation energy is relative to hcp Hf, fcc Pd (ferromagnetic in r²SCAN, unlike the real metal; the moments lower that metal by about 10 meV per Pd atom), hcp Zn and grey Sn.", "No lower state came from starting with parallel spins."]}, "run_times": {"relaxation_and_ground_state": ["The learned potential PET-MAD, first guess at the structure, which DFT may not use (8 atoms): 20 s on 4 vCPUs (AMD EPYC).", "r²SCAN single point, 6 runs (8 atoms): from 11 s (64 k-points, spin-polarised) to 32 s (256 k-points, spin-polarised, light settings) on 4 vCPUs (Intel Xeon), summing to 2.0 min.", "r²SCAN relaxation, 3 runs (8 atoms): from 15 s (108 k-points, 4 steps) to 78 s (294 k-points, 15 steps) on 4 vCPUs (Intel Xeon), summing to 1.9 min.", "r²SCAN single point with band energies (8 atoms, 360 k-points, bands at 165 k-points): 44 s on 4 vCPUs (Intel Xeon).", "r²SCAN single point with density of states (8 atoms, 245 k-points, 1,960-point k-mesh for the density of states): 23 s on 4 vCPUs (Intel Xeon).", "r²SCAN+SOC single point with density of states (8 atoms, 245 k-points, 1,960-point k-mesh for the density of states): 35 s on 16 vCPUs (Intel Xeon).", "Together these used 31 vCPU-minutes."]}}